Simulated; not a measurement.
{"formula": "SrMn(PO4)2", "space_group": "P-3", "property": "magnetic ground state among collinear orders", "method": {"name": "r²SCAN+U (U = 1.7 eV on Mn)", "program": "dft", "known_error": "On oxides and halides with a U in our tests, it told rightly whether a magnet has a net moment or is an antiferromagnet in 158 of 184, missed measured ordered moments by 0.3 μB on average, and gave an order to 10 of 11 that really have none. Its competing phases and elements may have used one too. Put on one zero, their energies agreed within 0.13 meV per atom in nine of ten, but about one magnetic run in fifty ended in another state."}, "notes": ["The moments are spins alone, and a site's is that within a sphere whose radius is about 0.4 of its atom's shortest bond.", "In our tests on oxides, the gap in r²SCAN with a U missed measured ones by 0.5 eV on average, and was about as often too wide as too narrow."], "caution": "Some of these results are doubtful; see the notes after them.", "values": {"magnetic_order": "ferromagnetic", "kind_of_order_is_decided_in_this_method": false, "net_moment_μB_per_formula_unit": 3.0, "magnetisation_T": 0.25, "site_moments_μB": {"Mn": 2.6}, "list_of_orders": [{"order": "spins opposed in none of the Mn–Mn pairs at 4.75 Å and all at 7.25 Å", "energy_meV_per_magnetic_atom": 0.0}, {"order": "parallel spins", "energy_meV_per_magnetic_atom": 0}, {"order": "spins opposed in 2/3 of the Mn–Mn pairs at 4.75 Å and all at 7.25 Å", "energy_meV_per_magnetic_atom": 1.2}, {"order": "spins opposed in 2/3 of the Mn–Mn pairs at 4.75 Å and half at 7.25 Å", "energy_meV_per_magnetic_atom": 1.2}]}, "structure": {"cell": {"a": 4.75, "c": 7.247}, "sites": [["Sr", "1a", 0, 0, 0], ["Mn", "1b", 0, 0, 0.5], ["P", "2d", "1/3", "2/3", 0.2756], ["O", "2d", "1/3", "2/3", 0.067], ["O", "6g", 0.0504, 0.3358, 0.3415]], "relaxed_in": "r²SCAN+U (U = 1.7 eV on Mn)", "starting_structure": "a calculated one from the Alexandria database"}, "ground_state": {"method": "r²SCAN+U", "program": "dft", "energy_above_hull_meV_per_atom": 16}, "notes_on_the_results": {"notes": ["By their coarse meshes of k-points, the list's energies can be several meV off.", "The crystal lies 16 meV per atom above another structure of this formula, one from OQMD in space group C2/m.", "The magnetic order is undecided, since the lowest states are too close to rank with confidence. One of them has opposed spins and no net moment, and the values are for another.", "This is the lowest state found from six collinear starts. The list's distances and energies, per Mn, are from rougher runs with fewer k-points, on the structure relaxed from parallel spins. With the full k-points, and relaxed only where that promised a gain, the best other state lies within 0.1 meV per Mn of it. In the rougher runs, an opposed order at +1.2 meV per Mn has a gap in r²SCAN+U that is 0.06 eV wider than parallel spins'. The list leaves out further states, from +1.2 up."]}}